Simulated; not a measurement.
{"formula": "PbHF3", "space_group": "P2_1/m", "property": "spin–orbit splittings at the band edges", "method": {"name": "r²SCAN with spin–orbit coupling", "program": "dft", "known_error": "In our tests on 11 semiconductors with no atom heavier than tellurium, r²SCAN's split-off energies were typically 5% under the measured ones (in Carrier and Wei, arXiv:cond-mat/0403409), while its gaps are usually too narrow, and its spin splittings have had only one test against measurement (Sakano et al., arXiv:1205.3005)."}, "notes": ["The bands, and so the gap, were made self-consistent with spin–orbit coupling, with no atom moved.", "The crystal has an inversion, which with time reversal keeps every level twofold, so no band's spins are split.", "Coordinates of k are in the reciprocal axes of the conventional cell.", "The remaining notes are on the crystal's structure and ground state.", "Without spin–orbit coupling, the gap in r²SCAN of a halide of Tl or Pb is typically about 10% too narrow.", "With spin–orbit coupling a gap in r²SCAN is usually too narrow, so it needn't be nearer the real one than the gap without."], "values": {"r²SCAN_gap_without_the_coupling_eV": 4.98, "r²SCAN_gap_with_the_coupling_eV": 4.52, "valence_top_at": "near k = (0.5, 0.43, −0.01)", "conduction_bottom_at": "near k = (0.44, 0, −0.35)", "valence_spin_splitting_meV": 0, "valence_spin_splitting_coefficient_α_eV_Å": 0, "conduction_spin_splitting_meV": 0, "conduction_spin_splitting_coefficient_α_eV_Å": 0}, "structure": {"cell": {"a": 4.946, "b": 4.041, "c": 6.444, "beta": 103.66}, "sites": [["Pb", "2e", 0.18, 0.25, 0.2977], ["H", "2e", 0.3576, 0.25, 0.8572], ["F", "2e", 0.1127, 0.25, 0.8784], ["F", "2e", 0.563, 0.25, 0.8425], ["F", "2e", 0.7581, 0.25, 0.449]], "relaxed_in": "r²SCAN", "starting_structure": "a calculated one from the Open Quantum Materials Database"}, "ground_state": {"method": "r²SCAN", "program": "dft", "energy_above_hull_meV_per_atom": 0, "magnetic_order": "none"}, "notes_on_the_results": {"notes": ["Without the coupling, neither edge is a threefold level that lies clear of the other bands, so no split-off energy is given."]}, "run_times": {"this_property": ["r²SCAN+SOC single point with band energies (10 atoms, 72 k-points, with a search for the band edges over many further k-points): 11 s on 16 vCPUs (Intel Xeon)."]}}